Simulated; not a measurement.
{"material": "amorphous SiO₂/largely crystalline HfO₂ with an oxide layer of Mg, at 10.9×10¹⁴ cations/cm²", "family": "thinner and thicker dipole layers between amorphous silica and largely crystalline hafnia", "design": {"dopant": "Mg", "codopant": null, "share": 50, "cations": 12}, "added_cations_1e14_per_cm2": {"Mg": 10.88}, "method": "Learned potentials made this structure. NEP89 quenched the two films, and PET-MAD relaxed them, and then, with every mass set to 25 u, melted the middle of the stack at 5000 K, held it at 3200 K for 4.5 ps, cooled it to 1400 K in 9 ps and then to 100 K, and relaxed it. r²SCAN at 500 eV (PAW, Γ point, dipole correction) then relaxed it for up to 12 steps, towards 0.12 eV/Å. Atoms tagged 0 stayed where the potentials put them, and those tagged 2 moved as one body. The undoped stacks' and crystalline oxides' values were calculated beforehand in the DFT code, with the same PAW files. A threshold shift is the vacuum step of a blank, which is the same stack with a layer of HfO₂, less this stack's. The blank's layer has as many cations as this one. What HSE06 adds to the blank is taken from a blank with eight. No cell was tested for whether bonds still join the silica to the hafnia.", "check_against_measurements": "At this dose the method failed its check. With La, Al and Y, mean shifts from the blank were 0.37 V off, where predicting no shift gives 0.29, though the three came out in the measured order. From the stack with no layer, which wasn't the check's zero, they were 0.20 V off. The measured values were interpolated or scaled from other doses, and the other elements and quantities are unchecked at this one. Measured with Mg alone, in other stacks: −0.2 V (Ritzenthaler et al., ICICDT 2015) and −0.5 V (Sato et al., VLSI Symposium 2008), both at unknown doses.", "limits": "There is no silicon channel, gate metal or fixed charge, and the layer was put at the interface by hand. The potentials have no explicit long-range electrostatics. PET-MAD's energies favour large dipoles more than r²SCAN's do, so it probably exaggerates differences between layers. The slab's free faces can set its gap. The melt's height is fixed by an assumed volume for each oxide, which the added thickness mostly repeats.", "note": "This is one small glass. Its step scatters from glass to glass by 0.6 to 1.2 V, depending on the layer, so only the mean of many is a prediction. A state's shares are as the DFT code divides it among the atoms, and another division would give other shares.", "zero_of_the_shifts": "The blank only adds HfO₂ to HfO₂, which should shift nothing, yet its vacuum step lies 0.41 ± 0.05 V from that of the stack with no layer, for an unknown cause. So the zero of these shifts is unsure by about that much, and those from the blank were mostly more negative than the measured ones.", "threshold_shift_of_all_cells_V": {"mean": -0.498, "standard_error": 0.091, "cells": 128, "mean_from_the_stack_with_no_layer": -0.088}, "r2SCAN": {"vacuum_step_hafnia_less_silica_eV": -0.559, "slab_gap_eV": 3.679, "highest_filled_state_shares": {"Si": 0.01, "O": 0.94, "Hf": 0.04, "Mg": 0.02}, "lowest_empty_state_shares": {"Si": 0.29, "O": 0.61, "Hf": 0.02, "Mg": 0.08}, "threshold_shift_V": -0.146, "largest_force_left_eV_per_angstrom": 0.085, "dopants": {"Mg": {"effective_coordination_number": 4.29, "oxygen_bond_angstrom": 2.053, "share_of_its_oxygens_on_Si": 0.42, "share_of_its_oxygens_on_Hf": 0.68}}, "Si_O_Si_bridges": 39, "oxygens_on_one_Si": 17, "O_O_bonds": 0}, "structure_from_the_learned_potentials": {"cell_angstrom": [10.5, 10.5, 29.0], "elements": "Si Si O O Si O Si O O O O O Si O O O Si O O O O Si O O Si O O O O O Si O O O O O O Si O O Si O O O Si O O O O O O Si O Si O O O Si O Si Si O Si Si Si Si Si O Si O Si O O O O Hf O Hf O O Hf O O Hf Hf Hf O Hf Hf O Hf O O O O O O O O Hf Hf O O O Hf Hf O Hf O O O O O Hf O O Hf Hf O O O Hf O O O O O Hf O O O Hf Hf O O O O Hf Hf Hf O O O O Mg Mg Mg Mg O Mg Mg Mg O Mg O Mg O O O Mg O O Mg Mg O O O O", "tags": "111011001010100101001111001110011000111011100111001000000111101000000110222122221111121121111222212122212212221121122211112111211122212211212121111111111111111111111111", "positions_angstrom": [[8.508, 5.128, 12.955], [6.162, 3.76, 14.5], [9.53, 7.582, 10.118], [8.092, 8.083, 7.869], [0.279, 3.083, 9.194], [8.58, 6.358, 14.087], [3.524, 4.917, 7.894], [3.116, 3.634, 6.95], [3.108, 0.89, 10.828], [4.098, 6.416, 5.402], [4.342, 3.041, 11.581], [0.769, 2.7, 5.973], [9.95, 8.768, 11.157], [2.774, 8.664, 6.372], [2.64, 6.227, 7.535], [7.628, 1.544, 9.808], [5.498, 5.743, 6.034], [0.654, 4.47, 9.844], [1.29, 6.825, 5.446], [4.812, 10.078, 5.966], [1.09, 8.847, 11.289], [4.797, 3.463, 10.137], [7.826, 5.754, 11.563], [5.003, 9.468, 10.522], [6.309, 0.128, 6.16], [5.06, 5.32, 7.541], [5.607, 7.517, 12.514], [3.424, 7.425, 11.08], [3.651, 4.327, 9.407], [6.863, 2.955, 7.604], [2.055, 2.389, 6.929], [5.066, 1.837, 9.386], [1.428, 6.702, 12.724], [10.346, 6.828, 7.788], [1.585, 2.335, 8.487], [8.13, 5.674, 8.882], [9.253, 8.445, 12.559], [8.91, 1.131, 10.728], [3.7, 1.282, 13.354], [6.619, 6.899, 5.978], [10.375, 0.314, 15.0], [0.867, 0.63, 16.333], [5.945, 6.894, 10.047], [3.594, 10.123, 8.401], [2.75, 7.057, 6.141], [4.841, 4.429, 13.971], [6.215, 4.214, 10.085], [9.351, 10.106, 10.447], [6.418, 1.572, 5.401], [9.166, 7.465, 5.547], [8.621, 1.43, 12.263], [3.431, 10.082, 6.795], [10.021, 4.987, 6.036], [7.791, 7.989, 6.261], [2.642, 0.963, 6.431], [6.151, 4.342, 5.427], [6.517, 0.387, 7.746], [2.222, 7.994, 12.121], [10.174, 2.09, 10.361], [4.115, 0.16, 9.833], [3.115, 2.052, 12.073], [9.66, 3.036, 7.956], [7.042, 5.642, 10.143], [9.029, 7.041, 8.708], [10.364, 6.546, 6.177], [6.956, 3.012, 5.97], [6.589, 1.735, 8.631], [8.534, 3.008, 5.574], [9.867, 3.431, 6.382], [6.375, 2.154, 14.737], [5.012, 7.836, 11.034], [7.341, 9.453, 5.708], [5.997, 7.382, 23.593], [8.389, 9.131, 21.585], [3.189, 0.381, 23.54], [5.52, 0.553, 17.772], [5.668, 2.132, 21.782], [9.806, 0.378, 22.071], [5.996, 0.382, 23.593], [3.139, 9.133, 21.583], [0.258, 7.326, 17.991], [1.338, 5.502, 18.384], [4.082, 3.819, 19.87], [3.05, 2.068, 19.47], [2.455, 5.679, 16.404], [7.14, 9.131, 23.17], [9.666, 7.367, 19.923], [0.269, 0.596, 18.302], [4.555, 7.382, 22.066], [3.491, 6.68, 15.165], [3.384, 9.11, 19.442], [9.775, 9.272, 15.098], [9.577, 9.179, 17.882], [5.668, 5.631, 21.781], [3.139, 2.133, 21.584], [0.747, 0.378, 23.596], [3.139, 5.635, 21.584], [1.994, 0.179, 19.222], [8.437, 3.883, 23.545], [8.248, 5.756, 19.507], [1.892, 5.629, 23.171], [5.996, 3.883, 23.594], [0.417, 9.13, 21.783], [4.09, 5.682, 17.704], [7.142, 5.631, 23.171], [1.892, 2.13, 23.171], [7.422, 4.082, 13.501], [7.141, 2.131, 23.171], [0.747, 3.88, 23.599], [3.187, 3.882, 23.539], [6.624, 2.4, 18.114], [4.313, 7.322, 19.929], [8.388, 2.133, 21.587], [4.4, 10.122, 14.142], [0.667, 0.8, 13.717], [3.188, 7.382, 23.542], [9.804, 7.379, 22.071], [4.556, 3.883, 22.067], [9.619, 0.336, 19.991], [4.008, 2.151, 17.694], [9.385, 4.028, 19.724], [7.833, 2.366, 16.417], [0.416, 5.63, 21.784], [7.004, 0.092, 19.252], [1.957, 8.087, 18.576], [9.258, 5.884, 17.763], [0.416, 2.13, 21.786], [5.67, 7.101, 18.01], [1.769, 3.785, 16.292], [4.398, 0.487, 19.867], [0.748, 7.38, 23.596], [1.893, 9.128, 23.17], [9.804, 3.879, 22.072], [9.302, 1.979, 17.907], [8.438, 7.382, 23.546], [8.438, 0.38, 23.544], [7.052, 0.263, 16.573], [8.308, 9.199, 19.551], [4.556, 0.383, 22.068], [10.486, 3.924, 17.791], [5.667, 9.132, 21.78], [6.554, 5.286, 18.639], [8.388, 5.634, 21.586], [0.744, 6.875, 16.077], [4.497, 6.26, 13.677], [8.078, 5.651, 16.087], [8.061, 1.887, 19.548], [1.031, 4.876, 11.709], [6.379, 9.779, 13.798], [5.27, 3.902, 18.064], [10.387, 7.525, 14.201], [7.524, 0.889, 13.772], [6.593, 4.248, 16.025], [8.136, 9.158, 16.29], [7.101, 7.612, 19.388], [7.416, 8.101, 13.19], [9.9, 4.367, 12.693], [8.997, 1.235, 15.097], [1.221, 2.484, 18.669], [2.632, 1.845, 16.171], [7.034, 7.435, 16.54], [4.1, 0.257, 15.945], [10.449, 2.347, 12.76], [3.139, 5.655, 19.54], [1.811, 2.963, 12.195], [4.849, 9.049, 18.012], [3.06, 8.89, 13.201], [9.194, 3.888, 16.25]]}, "structure_after_r2SCAN": {"cell_angstrom": [10.5, 10.5, 29.0], "elements": "Si Si O O Si O Si O O O O O Si O O O Si O O O O Si O O Si O O O O O Si O O O O O O Si O O Si O O O Si O O O O O O Si O Si O O O Si O Si Si O Si Si Si Si Si O Si O Si O O O O Hf O Hf O O Hf O O Hf Hf Hf O Hf Hf O Hf O O O O O O O O Hf Hf O O O Hf Hf O Hf O O O O O Hf O O Hf Hf O O O Hf O O O O O Hf O O O Hf Hf O O O O Hf Hf Hf O O O O Mg Mg Mg Mg O Mg Mg Mg O Mg O Mg O O O Mg O O Mg Mg O O O O", "tags": "111011001010100101001111001110011000111011100111001000000111101000000110222122221111121121111222212122212212221121122211112111211122212211212121111111111111111111111111", "positions_angstrom": [[8.414, 5.118, 12.865], [6.037, 3.716, 14.331], [9.532, 7.575, 10.105], [8.092, 8.083, 7.869], [0.28, 3.085, 9.184], [8.465, 6.344, 13.985], [3.524, 4.917, 7.894], [3.116, 3.634, 6.95], [3.073, 0.894, 10.798], [4.098, 6.416, 5.402], [4.322, 3.0, 11.558], [0.769, 2.7, 5.973], [9.914, 8.791, 11.111], [2.774, 8.664, 6.372], [2.64, 6.227, 7.535], [7.627, 1.566, 9.794], [5.498, 5.743, 6.034], [0.633, 4.487, 9.799], [1.29, 6.825, 5.446], [4.812, 10.078, 5.966], [1.045, 8.897, 11.224], [4.776, 3.454, 10.129], [7.766, 5.811, 11.499], [4.992, 9.478, 10.506], [6.309, 0.128, 6.16], [5.06, 5.32, 7.541], [5.52, 7.461, 12.43], [3.354, 7.45, 10.944], [3.634, 4.327, 9.405], [6.863, 2.955, 7.604], [2.055, 2.389, 6.929], [5.062, 1.836, 9.37], [1.361, 6.712, 12.603], [10.346, 6.828, 7.788], [1.585, 2.335, 8.487], [8.13, 5.674, 8.882], [9.182, 8.458, 12.487], [8.91, 1.131, 10.688], [3.576, 1.287, 13.344], [6.619, 6.899, 5.978], [10.273, 0.284, 14.864], [0.759, 0.592, 16.19], [5.89, 6.902, 9.959], [3.594, 10.123, 8.401], [2.75, 7.057, 6.141], [4.706, 4.397, 13.836], [6.187, 4.216, 10.064], [9.314, 10.107, 10.366], [6.418, 1.572, 5.401], [9.166, 7.465, 5.547], [8.593, 1.42, 12.211], [3.431, 10.082, 6.795], [10.021, 4.987, 6.036], [7.791, 7.989, 6.261], [2.642, 0.963, 6.431], [6.151, 4.342, 5.427], [6.517, 0.387, 7.746], [2.167, 8.0, 12.014], [10.178, 2.086, 10.342], [4.098, 0.168, 9.828], [3.051, 2.062, 12.041], [9.66, 3.036, 7.956], [6.991, 5.659, 10.086], [9.029, 7.041, 8.708], [10.364, 6.546, 6.177], [6.956, 3.012, 5.97], [6.589, 1.735, 8.631], [8.534, 3.008, 5.574], [9.867, 3.431, 6.382], [6.26, 2.11, 14.537], [4.948, 7.827, 10.958], [7.341, 9.453, 5.708], [5.812, 7.339, 23.395], [8.204, 9.088, 21.388], [3.004, 0.338, 23.342], [5.37, 0.51, 17.601], [5.483, 2.088, 21.584], [9.621, 0.334, 21.873], [5.811, 0.339, 23.395], [2.955, 9.089, 21.385], [0.097, 7.311, 17.811], [1.186, 5.493, 18.206], [3.928, 3.774, 19.683], [2.897, 2.023, 19.276], [2.296, 5.659, 16.236], [6.956, 9.088, 22.972], [9.509, 7.336, 19.727], [0.126, 0.559, 18.146], [4.37, 7.338, 21.868], [3.373, 6.7, 15.052], [3.221, 9.07, 19.239], [9.658, 9.256, 14.967], [9.411, 9.148, 17.695], [5.483, 5.588, 21.583], [2.954, 2.089, 21.386], [0.562, 0.335, 23.398], [2.954, 5.591, 21.386], [1.824, 0.15, 19.101], [8.252, 3.839, 23.347], [8.085, 5.727, 19.312], [1.708, 5.585, 22.973], [5.812, 3.839, 23.397], [0.232, 9.087, 21.585], [3.932, 5.623, 17.528], [6.957, 5.587, 22.973], [1.707, 2.086, 22.973], [7.292, 4.076, 13.337], [6.956, 2.087, 22.973], [0.562, 3.836, 23.401], [3.003, 3.838, 23.341], [6.472, 2.366, 17.934], [4.118, 7.276, 19.729], [8.204, 2.089, 21.389], [4.339, 10.1, 14.038], [0.591, 0.766, 13.594], [3.004, 7.338, 23.344], [9.62, 7.336, 21.873], [4.371, 3.839, 21.869], [9.447, 0.294, 19.8], [3.852, 2.116, 17.5], [9.231, 3.998, 19.528], [7.7, 2.335, 16.261], [0.232, 5.586, 21.586], [6.848, 0.048, 19.071], [1.813, 8.115, 18.266], [9.101, 5.859, 17.579], [0.231, 2.086, 21.588], [5.5, 7.057, 17.81], [1.635, 3.766, 16.094], [4.241, 0.446, 19.657], [0.564, 7.336, 23.398], [1.709, 9.085, 22.972], [9.62, 3.836, 21.874], [9.16, 1.944, 17.731], [8.253, 7.338, 23.348], [8.253, 0.337, 23.346], [6.918, 0.24, 16.4], [8.141, 9.156, 19.361], [4.371, 0.34, 21.87], [10.337, 3.894, 17.623], [5.482, 9.089, 21.582], [6.397, 5.245, 18.443], [8.204, 5.59, 21.388], [0.579, 6.83, 15.896], [4.408, 6.247, 13.599], [7.93, 5.62, 15.933], [7.904, 1.834, 19.361], [0.968, 4.892, 11.667], [6.302, 9.732, 13.665], [5.109, 3.858, 17.886], [10.294, 7.512, 14.096], [7.45, 0.831, 13.65], [6.464, 4.198, 15.851], [7.986, 9.127, 16.118], [6.939, 7.57, 19.174], [7.345, 8.041, 13.092], [9.814, 4.37, 12.617], [8.912, 1.224, 14.96], [1.072, 2.45, 18.485], [2.5, 1.814, 15.961], [6.857, 7.401, 16.337], [3.992, 0.175, 15.831], [10.386, 2.366, 12.727], [2.991, 5.585, 19.357], [1.759, 2.99, 12.147], [4.713, 9.001, 17.842], [3.021, 8.877, 13.085], [9.061, 3.859, 16.071]]}, "run_times": ["melt and quench of 2 cells with the learned potential PET-MAD, 64 runs (168 atoms): 2,048 to 5,435 s each on 4 vCPUs (AMD EPYC, Intel Xeon).", "r²SCAN relaxation, 128 runs (168 atoms): 111 to 1,016 s each on 16 vCPUs (AMD EPYC, Intel Xeon).", "HSE06 single point, 4 runs (168 atoms): 385 to 671 s each on 16 vCPUs (AMD EPYC, Intel Xeon)."]}